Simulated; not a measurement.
{"formula": "CaLaNi4", "space_group": "F-43m", "property": "plasma frequency and Fermi velocity", "method": {"name": "r²SCAN", "program": "The DFT code and BoltzTraP2 26.3.1", "known_error": "In our tests on 28 metals, its plasma frequencies missed the measured ones by 13% in the median and were mostly too high, most of all in the magnets Fe and FeSn, at 1.7 and 2.6 times the measured."}, "notes": ["BoltzTraP2 interpolated the bands from 84 irreducible k-points. The sums over the Fermi surface are at 300 K, without spin–orbit coupling. The plasma frequency is Drude's, unscreened. All electrons are taken to have one mean free path λ, which isn't calculated. Correlations that make electrons heavier are left out."], "values": {"plasma_frequency_eV": 3.23, "rms_fermi_velocity_1e5_m_per_s": 2.39, "resistivity_times_mean_free_path_1e-16_ohm_m2": 12.6}, "structure": {"cell": {"a": 7.208}, "sites": [["Ca", "4a", 0, 0, 0], ["La", "4c", 0.25, 0.25, 0.25], ["Ni", "16e", 0.6256, 0.6256, 0.6256]], "relaxed_in": "r²SCAN", "starting_structure": "a calculated one from the Open Quantum Materials Database"}, "ground_state": {"method": "r²SCAN", "program": "dft", "energy_above_hull_meV_per_atom": 12, "magnetic_order": "none"}, "notes_on_the_results": {"notes": ["On their own k-mesh, these sums have 1.08 states per eV and atom at the Fermi level."]}, "run_times": {"this_property": ["r²SCAN single point with band energies, 3 runs (6 atoms, 8×8×8 k-mesh): from 10 s (bands at 35 k-points) to 36 s (bands at 320 k-points) on 4 vCPUs (AMD EPYC), summing to 61 s.", "BoltzTraP2, band interpolation and Boltzmann transport, 2 runs (6 atoms, 7 bands): 5 s (35 irreducible k-points) and 5 s (84 irreducible k-points) on 4 vCPUs (Intel Xeon).", "Together these used 4.7 vCPU-minutes."]}}